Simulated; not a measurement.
{"formula": "MgNiPt2", "space_group": "P4/mmm", "property": "Bader charges", "method": {"name": "r²SCAN, with Bader's analysis of the density", "program": "our DFT code", "known_error": "In our tests on over 100 crystals, our DFT code's and VASP's mean charges of an element differed by 0.01 e in the median, and by about 0.3 e at most, in perchlorates, where our DFT code's match a calculation with all the electrons."}, "notes": ["A Bader charge is not an oxidation state: in a salt it's usually smaller, and in an alloy it also counts how the atoms share the space.", "Our own script averages the atoms' charges, and gives any maximum of the density on a bond between two like atoms of a non-metal or metalloid to those atoms.", "Electrons between the atoms, as in an electride, count as an atom's unless the density has a maximum there.", "The values leave out spin–orbit coupling.", "The remaining notes are on the crystal's structure and ground state.", "r²SCAN can give a metal moments that are too large, or that the real one lacks, and can choose the wrong order."], "values": {"mean_charges_e": {"Mg": 1.63, "Ni": 0.36, "Pt": -1.0}, "mean_basin_volumes_Å3": {"Mg": 4.7, "Ni": 10.6, "Pt": 20.4}}, "structure": {"cell": {"a": 4.316, "c": 3.017}, "sites": [["Mg", "1a", 0, 0, 0], ["Ni", "1c", 0.5, 0.5, 0], ["Pt", "2e", 0, 0.5, 0.5]], "relaxed_in": "r²SCAN", "starting_structure": "a calculated one from the Alexandria database"}, "ground_state": {"method": "r²SCAN", "program": "our DFT code", "energy_above_hull_meV_per_atom": 72, "magnetic_order": "antiferromagnetic"}, "repeats": [{"of": "Bader's analysis", "report": ["The program critic2 divided VASP's r²SCAN density of our DFT code's structure among the atoms by Bader's method.", "Bader charges, in e, as each element's mean: Mg +1.58, Ni +0.36 and Pt −0.97."]}], "run_times": {"this_property": ["Our DFT code, r²SCAN single point with Bader charges (8 atoms, 784 k-points, spin-polarised): 6.7 min on 4 vCPUs (Intel Xeon)."]}}